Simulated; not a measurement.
{"subject": "A step of wet etching: the Ga–N bond of Ga(NH₂)₂(NH₃)–NHGa(NH₂)₂(NH₃), attacked in water by H₃PO₄, with 3 further water molecules", "context": "The cluster is a free molecule that stands for one site of GaN, with no lattice to hold it. A metal starts with at most four neighbours here, fewer than it has in many solids, and so may react far more easily than its film. Its levels include its uptake of water, which is taken to be fast, so they aren't like for like with a nonmetal's. It can take up only the case's own few waters, which it shares with any second metal, so it may still have too few. The etchant is met in hot phosphoric acid. Clusters and etchants are crossed systematically, so this needn't be a workable etch, and one step's rate isn't a film's etch rate.", "cluster_smiles": "[NH2][Ga]([NH2])(<-[NH3])[NH:2][Ga:1]([NH2])([NH2])<-[NH3]", "etchant_smiles": "[OH:3]P(O)(O)=O", "numbered_atoms": "1 is the centre, 2 leaves it, and 3 or an atom like it attacks. Protons on N, O, S and halogens are free to move, so the names are of the starting forms.", "total_charge": 0, "method": {"search": "A learned potential (OrbMol-v2), with a correction for the solvent that we fitted to DFT, searched at random for the complexes, intermediates and saddles, with protons passing directly or by way of the other molecules. It kept only paths on which the named etchant breaks the named bond, though a water may bind the centre too, and which leave the cluster's other bonds whole. So an attack by another of the molecules, on another bond or on a capping group may be faster. It also left out structures with a further bridge to a metal, which can be much lower. Most of that search ran on a quicker network that we taught to copy the potential, which then refined the lowest. A second search tried more of the waters on each metal, and other ways of sharing them and their protons, at the minima and saddles of the likelier paths, and a third did so again at those that then seemed to decide the barrier. DFT converged those that seemed clearly lower, and ωB97M-V chose among them. B3LYP-D4 binds each of a metal's ligands about 10 kJ/mol more weakly than ωB97M-V. That, and its liking for H₃O⁺, were then allowed for in choosing those forms, the paths and the side wells. All structures are closed shells, so no path by way of radicals, or of the solid's own electrons and holes, was searched.", "structures_and_vibrations": "B3LYP-D4 in PySCF, in a C-PCM continuum of water with SMD's radii (but at least 2 Å for metals), then converged the lowest candidates, followed each saddle downhill to both its ends by relaxations in short steps, and gave the vibrations, by differences of its forces. Its basis is def2-SVP on H to F, and def2-TZVP on heavier atoms without the main groups' f functions, with diffuse functions on N, chalcogens and halogens. Every structure, vibration and energy here is from DFT or beyond. ", "energies": "Final energies are single points by PySCF, in the def2-TZVPD basis with density fitting, in SMD's continuum of water at 25 °C, with SMD18's radii for Br and I and at least 2 Å for each metal. Elements past Kr have def2's scalar-relativistic core potentials, and there is no other relativity, no spin–orbit coupling and no counterpoise correction. The second continuum is C-PCM, with 1.2 times the van der Waals radii (1.32 Å for H, and at least 2.4 Å for metals) and no surface tensions. The values in a vacuum are on the same structures. There most ions with two or more negative charges don't bind their last electrons, which only the basis holds in. CCSD(T) is a composite estimate of its basis limit in a vacuum, with ωB97M-V's solvation energy added: Hartree–Fock in quadruple zeta, MP2's correlation extrapolated from triple and quadruple zeta (both by PySCF), and Psi4's DLPNO-CCSD(T) less its local MP2 in triple zeta, with its normal cut-offs, but for a tight one on pairs and looser ones on triples. The bases are jun-cc-pV(n+d)Z for H, B to F and Al to Cl, cc-pwCVnZ for the d block, and aug-cc-pwCVnZ less its highest diffuse shell for the heavier p block, with core potentials from Cu on. The d block's outer cores and the heavier p block's d shells are correlated, and other cores are frozen. On 14 small reactions of ours, the local approximation was 0.014 eV (0.6% of their mean size) from canonical CCSD(T) on average, and at most 0.04 eV (3%), and bound every complex a little too weakly.", "charges_and_bond_orders": "Charges, Wiberg's bond orders (both in intrinsic atomic orbitals) and frontier levels are ωB97M-V's in SMD. Atoms are numbered by their lines in that point's own structure, and angles are in degrees.", "free_energies": "A free energy adds to each method's energy the zero-point and thermal terms of a rigid rotor and harmonic oscillator, with Grimme's free-rotor entropy for soft modes, at 1 mol/L. Each state is the lowest arrangement that was found for it, with no symmetry number or entropy of conformers, so values are for one bond. Changes of conformer and of hydrogen bonds, the moves of protons away from an intermediate's centre or within the reactants' and products' complexes, and a metal's uptake of water are all taken to be fast.", "barriers_and_rates": "The barrier is the largest rise in free energy along the path, from the separate reactants, their complex, or any intermediate that is reached before that rise's top. B3LYP-D4, with estimated thermal terms, judges which minima off the path are so reached. But where such a minimum seemed deep enough to raise the barrier, and its way in lay within about 30 kJ/mol of that top, ωB97M-V at 25 °C settles it for all methods. Every method's barrier is along the path that is lowest by ωB97M-V, which needn't be its own lowest. Rates are Eyring's, with no tunnelling or recrossing. The continuum is that of pure water at 25 °C at every temperature, which is a rough stand-in for a hot or concentrated bath, and its own entropy is counted in the energy. Bringing molecules together costs a gas's entropy here, so a barrier from the separate reactants probably grows too fast with temperature, by roughly 15 kJ/mol in 100 K, and these rates give no reliable activation energy."}, "known_errors": "These calculations missed their check against measurements, in every method. On 31 measured rates of molecules in water, ωB97M-V's barriers are 13 kJ/mol (17%) off on average, which is over a hundredfold in rate. It orders 49 of 53 clearly different pairs of molecules' rates rightly, but its differences are about as far off as the measured ones are large. Against 19 etch rates of Si, Ge and their compounds, each taken as one site's barrier, it's 27 kJ/mol (30%) off, and orders only 16 of 21 clear pairs rightly, so it doesn't predict selectivities. Its 22 activation energies are 30 kJ/mol (51%) too low on average. No molecule tested an oxidation, fluoride's attack on Si, or any bond of Si or Ge but Si–O, and nothing tested HfO₂, ZrO₂, a low-k film or any III–V compound but AlN. For metals, ωB97M-V's barriers are 15 kJ/mol (29%) too low on average for eight exchanges on dissolved Al and Ga. Against nine etch rates of metals' oxides they are 44 (54%) too low, and order only 8 of 14 clear pairs rightly. In our own tests, three new searches in place of the one, with an earlier and less thorough way of following them up, moved 102 barriers by 4 kJ/mol (6%) on average, 13 of them by over 10, and by at most 26. Converging and vibrating the structures again in a triple-zeta basis on every atom moved 21 smaller cases' barriers by 1.2 kJ/mol (1.4%) on average, and by at most 4. The forces leave out the grid's response. Adding it, on a finer grid, moved 34 structures' free energies by 0.3 kJ/mol on average (0.4% of a typical barrier), and by at most 3.", "separate_reactants": {"about": "The zero of every level is the cluster alone at 1 mol/L, and the etchant together with its waters at 1 mol/L, each in the continuum. The cluster's form has NH₂(Ga) and NH₂(Ga)(Ga) in place of the named form's NH(Ga)(Ga) and NH₃(Ga), since none was found that is clearly lower by ωB97M-V. Its metal has taken up no more water there, so the other levels include any that it then binds.", "cluster": {"centre": "Ga6", "centre's_charge": 1.19, "centre's_neighbours": [{"atoms": "Ga6–N5", "group": "NH₂(Ga), which leaves", "length_ang": 2.028, "bond_order": 0.47, "charge": -0.95, "hydrogen_bonds_accepted": 0}, {"atoms": "Ga6–N7", "group": "NH₂", "length_ang": 1.913, "bond_order": 0.76, "charge": -1.05, "hydrogen_bonds_accepted": 0, "angle_from_the_leaving_atom": 103}, {"atoms": "Ga6–N8", "group": "NH₂", "length_ang": 1.934, "bond_order": 0.66, "charge": -1.02, "hydrogen_bonds_accepted": 1, "angle_from_the_leaving_atom": 101}, {"atoms": "Ga6–N9", "group": "NH₂", "length_ang": 1.904, "bond_order": 0.76, "charge": -1.05, "hydrogen_bonds_accepted": 0, "angle_from_the_leaving_atom": 113}], "highest_filled_eV": -8.627, "lowest_empty_eV": 0.492}, "etchant_with_its_waters": {"molecules": "H₃PO₄ + 3 H₂O", "highest_filled_eV": -11.023, "imaginary_modes_counted_as_real_per_cm": ["14i"]}}, "mechanism": "binding first: the metal takes a new group, beside its waters or in place of one, and the bond breaks afterwards", "lowest_path_found": [{"point": "the reactants' complex", "molecules": "Ga₂H₂₃N₇O₃²⁺ + HPO₄²⁻", "free_energy_at_25_C_kJ_per_mol": {"ωB97M-V": -250.8, "PBE0-D3(BJ)": -244.0, "r²SCAN-D4": -267.8, "LC-ωPBE-D3(BJ)": -253.5, "ωB97M-V in C-PCM": -211.2}, "energy_without_thermal_terms_by_ωB97M-V_kJ_per_mol": -360.3, "centre": "Ga6", "centre's_charge": 1.2, "centre's_neighbours": [{"atoms": "Ga6–N5", "group": "NH₂(Ga), which leaves", "length_ang": 2.098, "bond_order": 0.43, "charge": -0.93, "hydrogen_bonds_accepted": 0}, {"atoms": "Ga6–N7", "group": "NH₃", "length_ang": 2.127, "bond_order": 0.4, "charge": -0.78, "hydrogen_bonds_accepted": 0, "angle_from_the_leaving_atom": 90}, {"atoms": "Ga6–N8", "group": "NH₃", "length_ang": 2.203, "bond_order": 0.35, "charge": -0.77, "hydrogen_bonds_accepted": 0, "angle_from_the_leaving_atom": 86}, {"atoms": "Ga6–N9", "group": "NH₃", "length_ang": 2.188, "bond_order": 0.36, "charge": -0.77, "hydrogen_bonds_accepted": 0, "angle_from_the_leaving_atom": 169}, {"atoms": "Ga6–O16", "group": "OH", "length_ang": 1.954, "bond_order": 0.53, "charge": -0.95, "hydrogen_bonds_accepted": 1, "angle_from_the_leaving_atom": 91}, {"atoms": "Ga6–O17", "group": "OH", "length_ang": 1.934, "bond_order": 0.56, "charge": -0.94, "hydrogen_bonds_accepted": 1, "angle_from_the_leaving_atom": 101}], "imaginary_modes_counted_as_real_per_cm": ["21i"]}, {"point": "saddle 1", "what": "Between the two ends of its descents, Ga6–O14 forms.", "unstable_mode_per_cm": "74i", "that_mode_mostly_changes": ["Ga6–O14"], "free_energy_at_25_C_kJ_per_mol": {"ωB97M-V": -235.2, "PBE0-D3(BJ)": -223.7, "r²SCAN-D4": -248.6, "LC-ωPBE-D3(BJ)": -236.2, "ωB97M-V in C-PCM": -195.1}, "energy_without_thermal_terms_by_ωB97M-V_kJ_per_mol": -343.8, "centre": "Ga6", "centre's_charge": 1.24, "centre's_neighbours": [{"atoms": "Ga6–N5", "group": "NH₂(Ga), which leaves", "length_ang": 1.988, "bond_order": 0.56, "charge": -0.92, "hydrogen_bonds_accepted": 0}, {"atoms": "Ga6–N7", "group": "NH₃", "length_ang": 2.073, "bond_order": 0.43, "charge": -0.78, "hydrogen_bonds_accepted": 0, "angle_from_the_leaving_atom": 143}, {"atoms": "Ga6–N8", "group": "NH₃", "length_ang": 2.083, "bond_order": 0.42, "charge": -0.78, "hydrogen_bonds_accepted": 0, "angle_from_the_leaving_atom": 95}, {"atoms": "Ga6–N9", "group": "NH₃", "length_ang": 2.134, "bond_order": 0.4, "charge": -0.78, "hydrogen_bonds_accepted": 0, "angle_from_the_leaving_atom": 89}, {"atoms": "Ga6–O14", "group": "O(P)", "length_ang": 2.854, "bond_order": 0.11, "charge": -1.08, "hydrogen_bonds_accepted": 2, "angle_from_the_leaving_atom": 78}, {"atoms": "Ga6–O16", "group": "OH", "length_ang": 1.886, "bond_order": 0.65, "charge": -0.95, "hydrogen_bonds_accepted": 0, "angle_from_the_leaving_atom": 109}]}, {"point": "intermediate 1", "what": "an intermediate with the bond whole, and a new group other than water on the metal", "molecules": "Ga₂H₂₂PN₇O₆ + H₂O", "free_energy_at_25_C_kJ_per_mol": {"ωB97M-V": -279.9, "PBE0-D3(BJ)": -272.9, "r²SCAN-D4": -295.1, "LC-ωPBE-D3(BJ)": -286.1, "ωB97M-V in C-PCM": -237.3}, "energy_without_thermal_terms_by_ωB97M-V_kJ_per_mol": -392.5, "centre": "Ga6", "centre's_charge": 1.2, "centre's_neighbours": [{"atoms": "Ga6–N5", "group": "NH₂(Ga), which leaves", "length_ang": 2.088, "bond_order": 0.44, "charge": -0.92, "hydrogen_bonds_accepted": 0}, {"atoms": "Ga6–N7", "group": "NH₃", "length_ang": 2.152, "bond_order": 0.37, "charge": -0.77, "hydrogen_bonds_accepted": 0, "angle_from_the_leaving_atom": 90}, {"atoms": "Ga6–N8", "group": "NH₃", "length_ang": 2.134, "bond_order": 0.39, "charge": -0.77, "hydrogen_bonds_accepted": 0, "angle_from_the_leaving_atom": 173}, {"atoms": "Ga6–N9", "group": "NH₃", "length_ang": 2.148, "bond_order": 0.39, "charge": -0.78, "hydrogen_bonds_accepted": 0, "angle_from_the_leaving_atom": 87}, {"atoms": "Ga6–O14", "group": "O(P)", "length_ang": 1.973, "bond_order": 0.47, "charge": -1.0, "hydrogen_bonds_accepted": 1, "angle_from_the_leaving_atom": 94}, {"atoms": "Ga6–O16", "group": "OH", "length_ang": 1.946, "bond_order": 0.54, "charge": -0.95, "hydrogen_bonds_accepted": 1, "angle_from_the_leaving_atom": 93}]}, {"point": "saddle 2", "what": "Between the two ends of its descents, Ga6–N5 breaks.", "unstable_mode_per_cm": "112i", "that_mode_mostly_changes": ["N5–Ga6"], "free_energy_at_25_C_kJ_per_mol": {"ωB97M-V": -237.9, "PBE0-D3(BJ)": -233.6, "r²SCAN-D4": -252.8, "LC-ωPBE-D3(BJ)": -244.4, "ωB97M-V in C-PCM": -198.6}, "energy_without_thermal_terms_by_ωB97M-V_kJ_per_mol": -344.5, "centre": "Ga6", "centre's_charge": 1.26, "centre's_neighbours": [{"atoms": "Ga6–N5", "group": "NH₂(Ga), which leaves", "length_ang": 3.017, "bond_order": 0.09, "charge": -1.0, "hydrogen_bonds_accepted": 1}, {"atoms": "Ga6–N7", "group": "NH₃", "length_ang": 2.031, "bond_order": 0.46, "charge": -0.79, "hydrogen_bonds_accepted": 0, "angle_from_the_leaving_atom": 171}, {"atoms": "Ga6–N8", "group": "NH₃", "length_ang": 2.03, "bond_order": 0.46, "charge": -0.78, "hydrogen_bonds_accepted": 0, "angle_from_the_leaving_atom": 69}, {"atoms": "Ga6–N9", "group": "NH₃", "length_ang": 2.129, "bond_order": 0.39, "charge": -0.77, "hydrogen_bonds_accepted": 0, "angle_from_the_leaving_atom": 85}, {"atoms": "Ga6–O14", "group": "O(P)", "length_ang": 1.954, "bond_order": 0.5, "charge": -1.0, "hydrogen_bonds_accepted": 1, "angle_from_the_leaving_atom": 88}, {"atoms": "Ga6–O16", "group": "OH", "length_ang": 1.88, "bond_order": 0.65, "charge": -0.94, "hydrogen_bonds_accepted": 0, "angle_from_the_leaving_atom": 78}]}, {"point": "the products' complex", "molecules": "GaH₁₁PN₃O₆²⁻ + GaH₁₃N₄O²⁺", "free_energy_at_25_C_kJ_per_mol": {"ωB97M-V": -279.0, "PBE0-D3(BJ)": -272.3, "r²SCAN-D4": -298.6, "LC-ωPBE-D3(BJ)": -285.4, "ωB97M-V in C-PCM": -232.6}, "energy_without_thermal_terms_by_ωB97M-V_kJ_per_mol": -393.7, "centre": "Ga6", "centre's_charge": 1.21, "centre's_neighbours": [{"atoms": "Ga6–N5", "group": "NH₃(Ga), which leaves", "length_ang": 4.537, "bond_order": 0, "charge": -0.78, "hydrogen_bonds_accepted": 0}, {"atoms": "Ga6–N7", "group": "NH₃", "length_ang": 2.142, "bond_order": 0.36, "charge": -0.77, "hydrogen_bonds_accepted": 0}, {"atoms": "Ga6–N8", "group": "NH₃", "length_ang": 2.139, "bond_order": 0.39, "charge": -0.78, "hydrogen_bonds_accepted": 0}, {"atoms": "Ga6–N9", "group": "NH₃", "length_ang": 2.131, "bond_order": 0.38, "charge": -0.78, "hydrogen_bonds_accepted": 0}, {"atoms": "Ga6–O14", "group": "O(P)", "length_ang": 2.003, "bond_order": 0.45, "charge": -1.0, "hydrogen_bonds_accepted": 1}, {"atoms": "Ga6–O15", "group": "OH", "length_ang": 1.963, "bond_order": 0.51, "charge": -0.91, "hydrogen_bonds_accepted": 2}, {"atoms": "Ga6–O16", "group": "OH", "length_ang": 1.959, "bond_order": 0.55, "charge": -1.0, "hydrogen_bonds_accepted": 0}], "imaginary_modes_counted_as_real_per_cm": ["46i"]}], "barrier": {"at_25_C_kJ_per_mol": {"ωB97M-V": 42.0, "PBE0-D3(BJ)": 39.3, "r²SCAN-D4": 42.3, "LC-ωPBE-D3(BJ)": 41.6, "ωB97M-V in C-PCM": 38.7}, "range_over_the_methods_kJ_per_mol": 3.6, "that_range_as_percent_of_ωB97M-V's_barrier": 9, "by_ωB97M-V_it_runs": "from intermediate 1 to saddle 2", "its_parts_by_ωB97M-V_kJ_per_mol": {"energy_in_a_vacuum": 44.3, "the_continuum": 3.6, "zero_point_energy": -5.5, "thermal_enthalpy": -0.1, "minus_T_times_entropy": -0.3}, "the_same_rise_by_the_structures'_B3LYP-D4_kJ_per_mol": 41.2}, "rates": [{"celsius": 25, "barrier_by_ωB97M-V_kJ_per_mol": 42.0, "log10_of_the_rate_per_second_with_1_mol_per_L_of_etchant": {"ωB97M-V": 5.4, "PBE0-D3(BJ)": 5.9, "r²SCAN-D4": 5.4, "LC-ωPBE-D3(BJ)": 5.5, "ωB97M-V in C-PCM": 6.0}}, {"celsius": 80, "barrier_by_ωB97M-V_kJ_per_mol": 42.0, "log10_of_the_rate_per_second_with_1_mol_per_L_of_etchant": {"ωB97M-V": 6.6, "PBE0-D3(BJ)": 7.0, "r²SCAN-D4": 6.6, "LC-ωPBE-D3(BJ)": 6.7, "ωB97M-V in C-PCM": 7.1}}, {"celsius": 160, "barrier_by_ωB97M-V_kJ_per_mol": 42.2, "log10_of_the_rate_per_second_with_1_mol_per_L_of_etchant": {"ωB97M-V": 7.9, "PBE0-D3(BJ)": 8.2, "r²SCAN-D4": 7.8, "LC-ωPBE-D3(BJ)": 7.9, "ωB97M-V in C-PCM": 8.3}}], "net_reaction": {"about": "That bond's reaction with the neutral reagent, between separate molecules in the continuum with no explicit water, each at 1 mol/L but for water, which is pure. The form of [NH2][Ga]([NH2])(<-[NH3])[NH][Ga]([NH2])([NH2])<-[NH3] that is used has NH₂(Ga) and NH₂(Ga)(Ga) in place of the named form's NH(Ga)(Ga) and NH₃(Ga), since none was found that is clearly lower by ωB97M-V. The form of [NH2][Ga]([NH2])(<-[NH3])[O]P(=O)(O)O that is used has NH₃(Ga) and O(P) in place of the named form's NH₂(Ga) and OH(P), since none was found that is clearly lower by ωB97M-V. Against eight measured equilibria, ωB97M-V's net reactions are 28 kJ/mol (109%) too favourable for the four in which HF replaces a borate's OH, and 6 (47%) off on average for the rest.", "smiles": "O=P(O)(O)O + [NH2][Ga]([NH2])(<-[NH3])[NH][Ga]([NH2])([NH2])<-[NH3] >> [NH2][Ga]([NH2])(<-[NH3])[O]P(=O)(O)O + [NH2][Ga]([NH2])([NH2])<-[NH3]", "free_energy_at_25_C_kJ_per_mol": {"ωB97M-V": -130.7, "PBE0-D3(BJ)": -127.7, "r²SCAN-D4": -130.7, "LC-ωPBE-D3(BJ)": -133.7, "CCSD(T)": -128.7, "ωB97M-V in C-PCM": -111.4}, "energy_without_thermal_terms_by_ωB97M-V_kJ_per_mol": -138.9}, "starts_in_the_search": 11085, "series": ["M(NH₂)₂(NH₃)–NHM(NH₂)₂(NH₃), in which what changes is the element M", "Ga(NH₂)₂(NH₃)–NHGa(NH₂)₂(NH₃) with each etchant"], "structures_ang": {"the separate cluster": ["N -0.161 -0.317 2.131", "Ga 1.356 0.377 0.970", "N 2.250 1.634 2.063", "N 2.482 -0.976 0.293", "N 0.289 1.063 -0.552", "Ga -1.104 -0.183 -1.338", "N -1.693 0.752 -2.899", "N -2.256 -0.452 0.192", "N -0.388 -1.879 -1.825", "H -0.402 0.331 2.886", "H 0.068 -1.213 2.569", "H 3.050 2.081 1.611", "H 1.652 2.385 2.413", "H 3.032 -1.467 1.000", "H -2.838 -1.287 0.097", "H 2.002 -1.683 -0.264", "H 0.930 1.347 -1.298", "H -2.052 1.689 -2.703", "H -2.434 0.265 -3.408", "H -2.904 0.325 0.345", "H -1.021 -0.449 1.523", "H -0.051 -2.433 -1.036", "H 0.375 -1.839 -2.503", "H -0.183 1.927 -0.266"], "the reactants' complex": ["N -1.946 -1.473 0.503", "Ga -1.627 0.204 1.548", "N -0.620 -0.967 3.028", "N -2.644 1.361 0.080", "N 0.096 1.050 1.123", "Ga 1.632 -0.069 0.232", "N 1.346 1.009 -1.578", "N 2.959 1.581 0.839", "N 3.466 -0.876 -0.647", "O -0.530 -1.406 -3.020", "P -1.738 -0.479 -2.938", "O -2.925 -1.097 -2.207", "O -1.389 0.923 -2.444", "O -2.229 -0.193 -4.494", "O -2.812 0.745 2.904", "O 2.039 -0.938 1.935", "O 0.645 -1.593 -0.432", "H -3.493 1.346 2.574", "H -2.364 -2.229 1.048", "H -0.606 -0.484 3.929", "H 0.367 -1.098 2.727", "H -2.635 2.357 0.310", "H -3.626 1.090 -0.013", "H -2.206 1.248 -0.858", "H 0.492 1.380 2.008", "H 0.349 0.996 -1.873", "H 1.879 0.607 -2.353", "H 2.502 2.496 0.831", "H 3.803 1.673 0.268", "H 4.147 -1.128 0.073", "H -0.053 1.899 0.574", "H 3.243 -1.734 -1.157", "H 3.271 1.415 1.799", "H -0.976 -1.745 0.206", "H 1.628 1.990 -1.514", "H -1.035 -1.886 3.196", "H 3.945 -0.255 -1.304", "H -2.481 -1.355 -0.377", "H 2.279 -1.861 1.775", "H -2.484 -1.011 -4.949", "H 0.329 -1.494 -1.354"], "saddle 1": ["N -1.487 3.778 0.268", "Ga -0.149 2.044 0.380", "N 0.288 2.354 -1.698", "N -1.839 0.953 -0.297", "N 1.059 0.345 0.301", "Ga 0.829 -1.462 1.098", "N -0.007 -3.329 0.762", "N -0.938 -1.001 2.099", "N 2.397 -2.172 -0.163", "O 1.058 -2.283 -2.683", "P -0.252 -1.507 -2.592", "O -1.320 -2.257 -3.611", "O -0.188 -0.098 -3.157", "O -0.868 -1.578 -1.193", "O 1.358 3.219 0.801", "O 1.777 -1.555 2.726", "O -0.744 1.786 2.235", "H 1.245 3.600 1.682", "H -1.922 3.944 -0.644", "H 0.128 1.493 -2.254", "H -0.258 3.103 -2.129", "H -2.538 0.833 0.439", "H -2.314 1.415 -1.075", "H -1.556 0.010 -0.631", "H 1.944 0.681 0.693", "H -0.650 -3.643 1.492", "H -0.543 -3.152 -0.101", "H -0.981 -1.482 3.000", "H -0.955 0.029 2.273", "H 2.017 -2.266 -1.127", "H 1.271 0.194 -0.687", "H 3.185 -1.521 -0.200", "H 1.271 2.613 -1.809", "H -0.977 4.630 0.512", "H 0.658 -4.087 0.590", "H -1.788 -1.250 1.588", "H 2.774 -3.079 0.122", "H -2.246 3.682 0.946", "H 2.718 -1.730 2.585", "H -1.452 -3.189 -3.377", "H -0.002 1.936 2.837"], "intermediate 1": ["N -2.033 1.359 -0.328", "Ga -0.657 1.710 1.102", "N -1.932 0.680 2.472", "N 0.590 2.578 -0.386", "N 0.692 0.325 1.453", "Ga 0.480 -1.476 0.417", "N 1.376 -2.528 2.067", "N 0.497 -3.272 -0.734", "N 2.479 -1.175 -0.308", "O 0.790 -1.655 -3.189", "P 0.322 -0.324 -2.583", "O -0.765 0.354 -3.440", "O 1.507 0.637 -2.333", "O -0.334 -0.634 -1.171", "O -0.821 3.277 2.114", "O -1.253 -1.859 1.216", "O -1.461 2.830 -2.865", "H -2.911 0.973 2.468", "H -2.988 1.213 0.006", "H -1.878 -0.314 2.180", "H -1.603 0.745 3.438", "H 1.409 3.024 0.035", "H 0.939 1.876 -1.073", "H 0.105 3.300 -0.925", "H 0.684 0.107 2.453", "H 0.673 -2.706 2.789", "H 1.761 -3.437 1.800", "H -0.393 -3.770 -0.669", "H 0.609 -2.946 -1.709", "H 3.123 -0.852 0.417", "H 1.623 0.711 1.279", "H 2.908 -1.995 -0.741", "H 1.237 -3.948 -0.531", "H -1.674 0.486 -0.765", "H 2.136 -2.008 2.514", "H -0.333 4.015 1.724", "H 2.413 -0.439 -1.033", "H -2.050 2.067 -1.074", "H -1.919 -1.877 0.515", "H -2.163 3.057 -3.491", "H -1.183 1.891 -3.112"], "saddle 2": ["N -1.691 -0.103 -1.799", "Ga -2.261 -0.217 0.145", "N -2.984 -2.236 -0.274", "N -1.514 1.766 0.389", "N -1.078 -0.899 1.470", "Ga 1.817 -0.129 1.113", "N 3.785 0.141 0.691", "N 1.317 -1.644 -0.143", "N 2.197 -1.613 2.591", "O 1.088 0.011 -2.409", "P 1.642 1.285 -1.731", "O 0.988 2.554 -2.299", "O 3.176 1.337 -1.808", "O 1.235 1.204 -0.193", "O -4.070 0.271 0.352", "O 1.289 0.965 2.548", "O -1.626 2.777 -2.576", "H -3.683 -2.263 -1.021", "H -0.660 -0.176 -1.957", "H -2.233 -2.875 -0.546", "H -3.427 -2.638 0.556", "H -1.659 2.127 1.334", "H -0.494 1.718 0.215", "H -1.909 2.445 -0.266", "H -1.395 -1.757 1.922", "H 4.335 -0.720 0.643", "H 3.800 0.601 -0.246", "H 0.384 -1.922 0.183", "H 1.229 -1.252 -1.102", "H 2.657 -1.206 3.409", "H -0.857 -0.234 2.211", "H 1.318 -2.022 2.919", "H 1.938 -2.456 -0.152", "H -1.939 0.823 -2.182", "H 4.247 0.760 1.364", "H -4.160 1.213 0.556", "H 2.784 -2.387 2.268", "H -2.138 -0.806 -2.391", "H 0.955 1.801 2.193", "H -0.626 2.688 -2.489", "H -1.777 3.067 -3.487"], "the products' complex": ["N -1.776 -0.551 1.171", "Ga -2.456 -0.882 -0.687", "N -0.974 -0.641 -2.038", "N -1.935 -2.919 -0.567", "N -2.840 1.190 -0.841", "Ga 1.498 1.356 0.475", "N 1.655 1.866 -1.599", "N 3.552 0.760 0.444", "N 1.408 0.667 2.490", "O 2.892 -2.013 0.689", "P 1.381 -1.912 0.423", "O 0.895 -2.955 -0.598", "O 0.574 -2.021 1.740", "O 1.077 -0.482 -0.200", "O -0.405 1.836 0.513", "O 1.973 3.177 1.018", "O -4.249 -1.212 -1.083", "H -0.863 -1.437 -2.671", "H -2.516 -0.592 1.876", "H -1.059 0.198 -2.615", "H -0.099 -0.561 -1.461", "H -2.309 -3.361 0.276", "H -2.287 -3.457 -1.363", "H -0.893 -3.024 -0.551", "H -3.040 1.507 -1.793", "H 1.968 1.074 -2.165", "H 2.295 2.643 -1.773", "H 4.045 1.011 -0.415", "H 4.103 1.129 1.222", "H 0.750 1.236 3.025", "H -1.990 1.672 -0.493", "H 2.298 0.687 2.993", "H 3.533 -0.276 0.519", "H -1.352 0.399 1.176", "H 0.739 2.146 -1.958", "H -0.474 2.684 0.971", "H 1.064 -0.308 2.486", "H -1.005 -1.200 1.451", "H 2.904 3.241 1.269", "H -4.454 -2.158 -1.099", "H -3.628 1.481 -0.257"]}, "run_times": ["search by a learned potential (OrbMol-v2) plus a model of solvation (41 atoms): 1,157 s on 32 vCPUs (AMD EPYC).", "convergence of saddles, with the descents to their ends, by B3LYP-D4 in C-PCM water, in PySCF, 4 runs (41 atoms): 1,356 to 2,802 s each on 16 vCPUs (AMD EPYC, Intel Xeon).", "relaxation of the lowest candidates by B3LYP-D4 in C-PCM water, in PySCF, 7 runs (41 atoms): 258 to 1,856 s each on 16 vCPUs (AMD EPYC, Intel Xeon).", "search by a learned potential (OrbMol-v2) plus a model of solvation, 11 runs (14 to 41 atoms): 80 to 2,929 s each on 16 vCPUs (AMD EPYC, Intel Xeon).", "vibrations by B3LYP-D4 in C-PCM water, in PySCF, 10 runs (41 atoms): 1,139 to 2,145 s each on 32 vCPUs (AMD EPYC, Intel Xeon).", "def2-TZVPD single points in PySCF, in four functionals in SMD water, and in ωB97M-V also in C-PCM and a vacuum, 8 runs (41 atoms): 1,021 to 2,212 s each on 16 vCPUs (AMD EPYC, Intel Xeon).", "relaxation of the lowest candidates by B3LYP-D4 in C-PCM water, in PySCF, 3 runs (18 to 24 atoms): 410 to 470 s each on 8 vCPUs (AMD EPYC, Intel Xeon).", "vibrations by B3LYP-D4 in C-PCM water, in PySCF, 5 runs (17 to 24 atoms): 212 to 907 s each on 16 vCPUs (AMD EPYC).", "def2-TZVPD single points in PySCF, in four functionals in SMD water, and in ωB97M-V also in C-PCM and a vacuum, 7 runs (8 to 24 atoms): 177 to 641 s each on 4 vCPUs (AMD EPYC, Intel Xeon).", "relaxation of the lowest candidates by B3LYP-D4 in C-PCM water, in PySCF, 4 runs (8 to 17 atoms): 66 to 276 s each on 4 vCPUs (AMD EPYC, Intel Xeon).", "search by a learned potential (OrbMol-v2) plus a model of solvation (8 atoms): 161 s on 4 vCPUs (AMD EPYC).", "vibrations by B3LYP-D4 in C-PCM water, in PySCF, 2 runs (8 to 14 atoms): 79 to 342 s each on 4 vCPUs (AMD EPYC)."]}